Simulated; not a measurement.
{"formula": "Y6RhTe2", "space_group": "Pnma", "property": "magnetic ground state among collinear orders", "method": {"name": "r²SCAN+rVV10", "program": "dft", "known_error": "On metals with no moment on V to Ni or in an f shell in our tests, it told rightly whether a magnet has a net moment or is an antiferromagnet in 4 of 7, gave moments to 7 of 18 that have no magnetic order, and made weak magnets' moments several times too large. Its competing phases and elements may have used any of our builds. Put on one zero, their energies agreed within 0.13 meV per atom in nine of ten, but about one magnetic run in fifty ended in another state."}, "notes": ["The moments are spins alone, and a site's is that within a sphere whose radius is about 0.4 of its atom's shortest bond.", "A label such as Y6 counts that element's sites, in the structure's order.", "The values with spin–orbit coupling rest on a further run, with no atom moved and the spins started along c. All the others leave it out.", "The polarisation is averaged over about 0.1 eV."], "caution": "Some of these results are doubtful; see the notes after them.", "structure": {"cell": {"a": 21.718, "b": 4.01, "c": 11.499}, "sites": [["Y", "4c", 0.0045, 0.25, 0.1161], ["Y", "4c", 0.1096, 0.25, 0.8023], ["Y", "4c", 0.1525, 0.25, 0.5266], ["Y", "4c", 0.2645, 0.25, 0.2379], ["Y", "4c", 0.3569, 0.25, 0.5602], ["Y", "4c", 0.4766, 0.25, 0.8814], ["Rh", "4c", 0.4271, 0.25, 0.1333], ["Te", "4c", 0.1247, 0.25, 0.2634], ["Te", "4c", 0.2383, 0.25, 0.9545]], "relaxed_in": "r²SCAN+rVV10", "starting_structure": "a calculated one from the Materials Project"}, "values": {"magnetic_order": "ferromagnetic", "kind_of_order_is_decided_in_this_method": false, "net_moment_μB_per_formula_unit": 0.2, "magnetisation_T": 0.009, "site_moments_μB": {"Y6": 0.04}, "spin_polarisation_at_fermi_level_percent": 9, "with_spin_orbit": {"net_spin_moment_μB_per_formula_unit": 0.05}, "without_it_on_the_same_k_points": {"net_spin_moment_μB_per_formula_unit": 0.06}}, "ground_state": {"method": "r²SCAN+rVV10", "program": "dft", "energy_above_hull_meV_per_atom": 4}, "notes_on_the_results": {"notes": ["Learned potentials relaxed some other structures of this formula and put them higher, and DFT didn't calculate them, so one may still be lower.", "The magnetic order is undecided, since a rougher run with opposed spins, which are slight within the atomic spheres, ended near or below parallel spins and wasn't followed up. The values are for the lowest of the other states. DFT often gives a metal weak moments that the real one lacks, so this one's may not be real.", "No state is clearly lower than this one, of those found from 11 collinear starts. One rougher run, whose opposed spins are slight within the atomic spheres, ended 1.1 meV per magnetic atom below parallel spins, and isn't counted among the other states. The atoms that count as magnetic here are 1/6 of the Y.", "Its states at the Fermi level have no value with spin–orbit coupling, since the ground state and the further runs with it and without it don't all have the same net moment, which may or may not be the coupling's doing."]}}